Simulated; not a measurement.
{"formula": "SrFeCoGe2", "space_group": "I-4m2", "property": "surface energy and work function", "of": {"face": "(1 0 3)", "terminations": ["half a plane of Fe, with Ge at 0.44 Å beneath it as cut", "half a plane of Fe, with Co at 1.35 Å beneath it as cut"]}, "method": {"name": "r²SCAN on a slab", "program": "dft", "known_error": "In our r²SCAN tests on four faces of Fe and Ni, work functions were 0.25 to 1.0 eV too low, and Fe's mean surface energy matched measurement; other magnets' are untested."}, "notes": ["The surface stress is rough: in our test on one face of a metal, it went from 0.8 to 1.9 N/m with the mesh and the thickness.", "The moments are sizes, for each element's outermost atoms, however deep those lie. Each is within a sphere whose radius is about 0.4 of its atom's shortest bond, so a change in that bond at the face changes the value by that alone.", "The cut leaves half of one plane on each side, and a face that ends in a whole plane can have very different values.", "The cut breaks 11.7 Sr–Ge (3.27 to 3.30 Å), 8.8 Sr–Co (3.37 Å), 8.8 Sr–Fe (3.37 Å), 5.9 Fe–Co (2.92 to 2.96 Å), 5.9 Fe–Ge (2.40 Å) and 2.9 Co–Ge (2.40 Å) bonds per nm², for the two new faces together.", "The slab's two sides differ, so its energy and stress are their means, and any pair of numbers is in the order of the terminations.", "The slab is bare and stoichiometric. A learned potential (PET-OMat) chose its cut and starting positions, from which r²SCAN relaxed it, with its middle held. A reconstruction may have been missed, and no other thickness was tried.", "The remaining notes are on the crystal's structure and ground state.", "r²SCAN puts the magnetic metals Cr, Fe and Co too low in energy beside many of their compounds, so one that has been made can seem unstable, most of all where that element is among its competing phases.", "r²SCAN can give a metal moments that are too large, or that the real one lacks, and can choose the wrong order."], "caution": "Some of these results are doubtful; see the notes after them.", "values": {"mean_surface_energy_J_per_m2": 1.03, "work_function_eV": [3.47, 3.52], "mean_tensile_surface_stress_averaged_over_directions_N_per_m": 0.6, "outer_atoms_move_out_from_slab_middle_A": [{"Fe": -0.41}, {"Fe": -0.49}], "moment_within_spheres_of_topmost_atoms_μB": [{"Fe": 2.85, "Co": {"least": 0.79, "greatest": 1.66}}, {"Fe": 2.98, "Co": 1.71}], "their_moment_within_spheres_in_the_crystal_μB": [{"Fe": 2.56, "Co": 1.34}, {"Fe": 2.56, "Co": 1.34}]}, "structure": {"cell": {"a": 4.163, "c": 10.591}, "sites": [["Sr", "2a", 0, 0, 0], ["Fe", "2c", 0, 0.5, 0.25], ["Co", "2d", 0, 0.5, 0.75], ["Ge", "4e", 0, 0, 0.3622]], "relaxed_in": "r²SCAN", "starting_structure": "a calculated one from the Alexandria database", "slab": {"atoms": 80, "thickness_A": 10.8, "surface_cell": {"a": 8.43, "b": 16.65, "gamma": 103.7}}}, "ground_state": {"method": "r²SCAN", "program": "dft", "energy_above_hull_meV_per_atom": 142, "magnetic_order": "antiferromagnetic"}, "notes_on_the_results": {"notes": ["Relaxing forms new Fe–Fe bonds of 2.30 Å.", "It moves Fe atoms by up to 2.9 Å, so the values are of a face that has rearranged, and may no longer end as it was cut.", "The slab was started in the crystal's magnetic order, and no other was tried, but the spins of some Co atoms near a face turned over.", "Another cut of this face gives 0.94 J/m², as the mean of its two sides.", "The remaining notes are on the crystal's structure and ground state.", "In its magnetic order, a distortion strains the crystal by up to 0.7%, which is averaged out in the structure that is given."]}, "run_times": {"this_property": ["The learned potential PET-OMat, first guess at the structure, which DFT may not use (10 atoms): 8 s on 4 vCPUs (AMD EPYC).", "The learned potential PET-OMat, screening and relaxations of candidate slabs, 3 runs (at most 96 atoms): from 63 s (1 face) to 2.8 min (12 faces) on 16 vCPUs (AMD EPYC), summing to 6.2 min.", "r²SCAN relaxation in a fixed cell, 4 runs (spin-polarised, cell with vacuum): from 2.1 min (30 atoms, 30 k-points, 6 steps) to 6.4 min (40 atoms, 25 k-points, 7 steps) on 16 vCPUs, summing to 14 min.", "r²SCAN relaxation in a fixed cell (80 atoms, 15 k-points, spin-polarised, cell with vacuum, 8 steps): 24 min on 32 vCPUs (Intel Xeon).", "r²SCAN single point, 9 runs (spin-polarised): from 2.2 min (10 atoms, 1,300 k-points) to 30 min (80 atoms, 28 k-points, cell with vacuum) on 16 vCPUs (Intel Xeon), summing to 82 min.", "Together these used 40 vCPU-hours.", "These runs were for 5 cuts of its faces together."]}}